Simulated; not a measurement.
{"formula": "SnO", "space_group": "Pmn2_1", "property": "point defect", "of": {"defect": "F on O's site"}, "method": {"name": "DD-RSH-CAM supercell at one k-point, with the atoms held where r²SCAN+rVV10 left them after a search in PBEsol, and corrected for its size", "program": "VASP 6.6.1, with our DFT code for the band gap and the permittivities, and pydefect 0.10.1 for the correction", "known_error": "Seventeen donors' levels were 0.19 eV from measured ones on average, but the six deeper than 0.1 eV were 0.4 off and the worst 1.7."}, "notes": ["Charges from +1 to −1 were calculated, in a supercell of 48 atoms whose images lie 9.9 Å apart. There, at one mean-value k-point, away from Γ, VASP relaxed ten defect structures with PBEsol, and then, with r²SCAN+rVV10, the best at each charge that the defect held. A relaxation stops, often at its first step in the second functional, once it is predicted to gain under 4 meV more in the first or 8 meV in the second, and that gain is counted. One that runs out of steps may have up to 50 meV left. The size correction (after Kumagai and Oba) uses a static permittivity of 9.5 to 13.9 by axis.", "Only the nearest neighbours are listed, so longer bonds may be left out.", "In our tests on nine oxides of Zn, Cd or main-group metals, DD-RSH-CAM's gap was always wider than the measured one, by 0.7 eV on average. So this gap may be too wide, and levels may lie nearer one edge or both than is given.", "The remaining notes are on the crystal's structure and ground state.", "A real form can lie above another if it is made at high pressure or temperature. DFT can also misrank two forms, as r²SCAN puts rutile above anatase, and hcp Co above bcc.", "The gap in r²SCAN+rVV10 is typically 20 to 30% too narrow, by our tests."], "caution": "The crystal's structure or ground state is in some doubt; see the notes after the results.", "structure": {"cell": {"a": 3.303, "b": 5.757, "c": 4.001}, "sites": [["Sn", "2a", 0, 0.2295, 0], ["O", "2a", 0, 0.8936, 0.2156]], "relaxed_in": "r²SCAN+rVV10", "starting_structure": "a calculated one from the Materials Project"}, "values": {"host_band_gap_eV": 2.41, "stable_charges": [1, -1], "transition_levels": [{"charges": "+1/-1", "above_valence_band_eV": 2.07, "below_conduction_band_eV": 0.34}]}, "ground_state": {"method": "r²SCAN+rVV10", "program": "our DFT code", "energy_above_hull_meV_per_atom": 130, "magnetic_order": "none"}, "notes_on_the_results": {"notes": ["VASP then ran DD-RSH-CAM on two of the defect's structures and on the perfect cell, with the atoms held. Those are the states that were stable in r²SCAN or might become so, and the hybrid hasn't tested any other charge. The valence-band top is the perfect cell's highest level, moved by r²SCAN's step from its k-point to the true top, and the gap of 2.4 eV is DD-RSH-CAM's by our DFT code. These values leave out spin–orbit coupling, which narrows the ground state's gap by 0.08 eV. DD-RSH-CAM's share of exact exchange falls from 100% at short range to 16% at long range, which is the inverse of the crystal's electronic permittivity, and is half way between at 0.4 Å.", "As the Fermi level rises through the gap, the defect's charge goes from +1 to −1. (+1/−1) lies 2.07 eV above the valence-band top and 0.34 eV below the conduction-band bottom. It takes more than one electron at once (negative U), and there the charge 0 lies 0.31 eV higher by a hydrogen-like estimate.", "Counting from the valence-band top, the study from r²SCAN+rVV10's energies, in HSE06's gap of 2.1 eV, has (+1/−1) at 1.75 eV. That puts (+1/−1) 0.33 eV below HSE06's conduction-band bottom.", "At a charge of +1, it has 3 Sn at 2.28 to 2.34 Å, where O had 3 Sn at 2.12 Å. At a charge of −1, it has 3 Sn at 2.35 Å and 3 O at 2.65 to 2.77 Å, where O had 3 Sn at 2.12 Å (of which 2 Sn are now 3.07 Å away), and lies 1.7 Å off the site.", "At a charge of −1 the extra electrons spread widely from each of the search's usual starting structures that settled in PBEsol, whose conduction band lies too low. So three distorted starting structures were relaxed again at a k-point where that band lies 0.51 eV higher. The lowest structure that kept those electrons localised was relaxed in r²SCAN+rVV10 at the usual k-point, and kept them there too.", "The remaining notes are on the crystal's structure and ground state.", "Another structure of this formula, a measured one (COD 1100021) in space group P4/nmm, lies 91 meV per atom below the crystal."]}, "run_times": {"this_property": ["Our DFT code, r²SCAN DFPT permittivity and Born charges with their ground state (4 atoms, 180 k-points, further k-points of its own for the field's response): 14 s on 4 vCPUs (AMD EPYC).", "Our DFT code, RPA@r²SCAN dielectric matrix at one q-point with its ground state (4 atoms, 8 k-points, 683 empty bands, 150 eV screening cutoff): 20 s on 4 vCPUs (Intel Xeon).", "Our DFT code, DD-RSH-CAM single point (4 atoms, 120 k-points): 15 s on 16 vCPUs (AMD EPYC).", "Our DFT code, DD-RSH-CAM's screened stand-in single point with band energies (4 atoms, 120 k-points, bands at 5 k-points): 33 s on 16 vCPUs (AMD EPYC).", "Our DFT code, r²SCAN single point, 2 runs (4 atoms): 3 s (120 k-points) and 7 s (490 k-points) on 4 vCPUs (Intel Xeon 6975P-C).", "Our DFT code, r²SCAN single point with band energies, 3 runs (4 atoms, 120 k-points): from 3 s (bands at 20 k-points) to 8 s (bands at 151 k-points) on 4 vCPUs, summing to 15 s.", "Our DFT code, HSE06 single point with band energies (4 atoms, 120 k-points, bands at 5 k-points): 32 s on 16 vCPUs (AMD EPYC).", "Our DFT code, r²SCAN single point with band energies (4 atoms, 315 k-points, bands at 4 k-points): 5 s on 4 vCPUs (AMD EPYC).", "Our DFT code, r²SCAN DFPT Γ-point phonons, permittivity and Born charges with their ground state (4 atoms, 180 k-points, further k-points of its own for the field's response): 30 s on 4 vCPUs (Intel Xeon 6975P-C).", "pydefect, finite-size charge corrections, 12 runs: 2 to 3 s each on 4 vCPUs (AMD EPYC), summing to 30 s.", "Its runs, timed or not, include those on the perfect crystal, and the semilocal search for the defect's structures."]}}